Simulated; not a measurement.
{"formula": "NiRuIr", "space_group": "Imm2", "property": "electric field gradients and quadrupole couplings", "method": {"name": "r²SCAN", "program": "our DFT code", "known_error": "These runs use's own PAW data, which differ from the ground state's."}, "notes": ["The gradients are for atoms at rest. Vzz is the tensor's principal value of largest size. A coupling is the size of eQVzz/h, for the isotope's tabulated quadrupole moment Q (Stone, IAEA, INDC(NDS)-0833, 2021).", "Spin–orbit coupling is left out, which can move the gradients at and beside Ir. In our tests it moved some heavy elements' by next to nothing, and Bi's in Bi₂Se₃ by over half."], "caution": "Some of these results are doubtful; see the notes after them.", "values": {"sites": {"Ni": {"Vzz_1e21_V_per_m2": -1.72, "asymmetry": 0.57, "isotope": "61Ni", "quadrupole_coupling_size_MHz": 6.75, "highest_NQR_line_MHz": 3.55}, "Ru": {"Vzz_1e21_V_per_m2": -2.16, "asymmetry": 0.59, "isotope": "101Ru", "quadrupole_coupling_size_MHz": 24.1, "highest_NQR_line_MHz": 6.82}, "Ir": {"Vzz_1e21_V_per_m2": -6.67, "asymmetry": 0.03, "Vzz_axis": "along a (towards a neighbouring Ir)", "isotope": "191Ir", "quadrupole_coupling_size_MHz": 132, "highest_NQR_line_MHz": 65.8}}}, "structure": {"cell": {"a": 2.683, "b": 3.661, "c": 7.805}, "sites": [["Ni", "2a", 0, 0, 0], ["Ru", "2a", 0, 0, 0.3351], ["Ir", "2a", 0, 0, 0.6667]], "relaxed_in": "r²SCAN", "starting_structure": "a calculated one from the Alexandria database"}, "ground_state": {"method": "r²SCAN", "program": "our DFT code", "energy_above_hull_meV_per_atom": 28, "magnetic_order": "none"}, "notes_on_the_results": {"notes": ["By Löwdin's projections in our DFT code, Ir's d orbitals hold 7.86 electrons, and dxy + dx²−y² − (dxz + dyz)/2 − dz² is −0.01, with z along the axis of Vzz. These counts move charge from anions to cations, so they compare only between sites with like neighbours, and to about 0.03 electron. A positive imbalance makes Vzz more positive, but uneven p orbitals, which aren't counted, often outweigh it.", "The gradient at Ir is less sure than the known error says.", "The gradient at Ni is less sure than the known error says. In our repeats of gradients over 0.3 × 10²¹ V/m² that passed our other checks, our DFT code's and VASP's sizes differed by over a quarter at 17 of 48 sites of Ni, against 4% of the sites of most other elements.", "At Ni and Ru, a coarser mesh of k-points may change the gradient by up to a quarter, or by 0.04 × 10²¹ V/m² where it is small."]}, "run_times": {"this_property": ["Our DFT code, r²SCAN single point with electric field gradients (3 atoms, 30,375 k-points): 6.7 min on 4 vCPUs (Intel Xeon).", "Our DFT code, r²SCAN single point with electric field gradients on a coarser k-mesh as a check (3 atoms, 10,368 k-points): 84 s on 4 vCPUs (Intel Xeon).", "Our DFT code, r²SCAN single point (3 atoms, 6,000 k-points): 57 s on 4 vCPUs (AMD EPYC).", "Together these used 36 vCPU-minutes."]}}